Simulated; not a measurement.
{"formula": "Zr2Rh2Ag", "space_group": "P4/mbm", "property": "plasma frequency and Fermi velocity", "method": {"name": "r²SCAN", "program": "The DFT code and BoltzTraP2 26.3.1", "known_error": "In our tests on 28 metals, its plasma frequencies missed the measured ones by 13% in the median and were mostly too high, most of all in the magnets Fe and FeSn, at 1.7 and 2.6 times the measured."}, "notes": ["BoltzTraP2 interpolated the bands from 1845 irreducible k-points. The sums over the Fermi surface are at 300 K, without spin–orbit coupling. The plasma frequency is Drude's, unscreened. All electrons are taken to have one mean free path λ, which isn't calculated. Correlations that make electrons heavier are left out."], "structure": {"cell": {"a": 7.532, "c": 3.199}, "sites": [["Zr", "4g", 0.1631, 0.6631, 0], ["Rh", "4h", 0.3637, 0.8637, 0.5], ["Ag", "2b", 0, 0, 0.5]], "relaxed_in": "r²SCAN", "starting_structure": "a calculated one from the Alexandria database"}, "values": {"plasma_frequency_eV": 3.54, "rms_fermi_velocity_1e5_m_per_s": 3.85, "resistivity_times_mean_free_path_1e-16_ohm_m2": 16.3, "lowest_plasma_frequency_eV": 2.7, "highest_plasma_frequency_eV": 3.89, "resistivity_times_mean_free_path_along_best_axis_1e-16_ohm_m2": 14.0, "resistivity_times_mean_free_path_along_worst_axis_1e-16_ohm_m2": 24.7}, "ground_state": {"method": "r²SCAN", "program": "dft", "energy_above_hull_meV_per_atom": 74, "magnetic_order": "none"}, "notes_on_the_results": {"notes": ["The plasma frequency is 3.89 eV in the ab plane and 2.70 along c, with a root mean square of 3.54. On their own k-mesh, these sums have 0.59 states per eV and atom at the Fermi level.", "The resistivity times λ is 14.0 × 10⁻¹⁶ Ω m² in the ab plane and 24.7 along c, with a harmonic mean of 16.3."]}, "run_times": {"this_property": ["r²SCAN single point with band energies (10 atoms, 252 k-points, bands at 54 k-points): 20 s on 4 vCPUs (AMD EPYC).", "r²SCAN single point with band energies, 9 runs (10 atoms, 252 k-points): from 8 s (bands at 130 k-points) to 38 s (bands at 923 k-points) on 16 vCPUs, summing to 2.6 min.", "BoltzTraP2, band interpolation and Boltzmann transport, 5 runs (10 atoms, 9 bands): from 5 s (54 irreducible k-points) to 33 s (1,845 irreducible k-points) on 4 vCPUs (AMD EPYC), summing to 60 s.", "Together these used 46 vCPU-minutes."]}}